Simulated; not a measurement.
{"formula": "KNaIn2Cl8", "space_group": "I-4", "property": "orbital make-up of the electronic states", "method": {"name": "r²SCAN+rVV10, with Löwdin's projections of the states", "program": "our DFT code", "known_error": "In our tests on 61 crystals, our DFT code and VASP agreed within 0.05 eV on a centre and 1 point on a share nine times in ten, but another choice of orbitals often changes a share by 10 to 60% of itself, and typically moves a centre by 0.1 eV, or by 0.3 for an early metal's d and 0.7 for a metal's p."}, "notes": ["Our DFT code projects the states on free atoms' orbitals, made orthogonal by Löwdin's method, and our own script averages over energy, so counts and shares are approximate.", "A shell's centre is the mean energy of the middle 80% of its filled states, over all its element's atoms, and its marks are the means around their 10% and 90% points. Its count includes its share of the bonds, so a formally empty shell has one too.", "Energies are from the valence-band top, and states are counted down to −17 eV. A shell may have gaps between its marks, so its centre is a mean and needn't be a level. Weight in a distant band can pull a mark far out, and the centre too.", "The shares of the highest filled and the lowest empty state are means over any states that are degenerate with them. Those within 0.3 eV can differ, since a flatter band nearby can outweigh that state.", "The rest of the states lies in shells that aren't named, such as most elements' outer s, or in no orbital, as between the atoms. Most metals' empty p shells aren't projected on, so their neighbours' counts and shares take in part of that weight.", "These states are calculated without spin–orbit coupling, which would split In 5p.", "The remaining notes are on the crystal's structure and ground state.", "The gap of a halide in r²SCAN+rVV10 is typically 25 to 35% too narrow, by our tests."], "values": {"filled_shells": {"K 3p": {"electrons_per_atom": 6.0, "centre_eV": -10.78, "lower_mark_eV": -10.8, "upper_mark_eV": -10.8}, "In 5s": {"electrons_per_atom": 0.8, "centre_eV": -5.91, "lower_mark_eV": -13.9, "upper_mark_eV": -4.1}, "In 5p": {"electrons_per_atom": 1.3, "centre_eV": null, "lower_mark_eV": null, "upper_mark_eV": -1.7}, "Cl 3p": {"electrons_per_atom": 5.5, "centre_eV": -1.17, "lower_mark_eV": -2.9, "upper_mark_eV": -0.2}}, "shares_within_0.3_eV_of_the_valence_band_top_percent": {"Cl 3p": 99, "the rest": 1}, "shares_within_0.3_eV_of_the_conduction_band_bottom_percent": {"In 5s": 44, "Cl 3p": 26, "the rest": 29}, "shares_of_the_highest_filled_state_percent": {"Cl 3p": 99, "the rest": 1}, "shares_of_the_lowest_empty_state_percent": {"In 5s": 42, "Cl 3p": 23, "the rest": 35}}, "structure": {"cell": {"a": 6.656, "c": 14.691}, "sites": [["K", "2a", 0, 0, 0], ["Na", "2c", 0, 0.5, 0.25], ["In", "2b", 0, 0, 0.5], ["In", "2d", 0, 0.5, 0.75], ["Cl", "8g", 0.1653, 0.2498, 0.4106], ["Cl", "8g", 0.177, 0.7538, 0.8327]], "relaxed_in": "r²SCAN+rVV10", "starting_structure": "a calculated one from the Alexandria database"}, "ground_state": {"method": "r²SCAN+rVV10", "program": "our DFT code", "energy_above_hull_meV_per_atom": 38, "magnetic_order": "none"}, "notes_on_the_results": {"notes": ["Part of In 5p lies far down, among the s bands, which pull its lower mark down to −14.3 eV, and can pull its centre too, which comes out at −6.20 eV, so neither is given as a value.", "The highest energy at which K 3p holds most of the states is −10.75 eV, and the next band begins 6.25 eV above that."]}, "run_times": {"this_property": ["Our DFT code, r²SCAN+rVV10 single point with density of states (12 atoms, 4×4×4 k-mesh, 9×9×9 k-mesh for the density of states): 17 s on 16 vCPUs (AMD EPYC)."]}}